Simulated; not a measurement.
{"formula": "KLaTe2", "space_group": "R-3m", "property": "point defect", "of": {"defect": "interstitial La"}, "method": {"name": "r²SCAN+rVV10 supercell at one k-point, searched from several starting structures in PBEsol, corrected for its size, and set against HSE06's band edges", "program": "VASP 6.6.1, with our DFT code for the band edges and the permittivity, and pydefect 0.10.1 for the correction"}, "notes": ["Charges from +3 to +1 were calculated, in a supercell of 48 atoms whose images lie 12.7 Å apart. There, at one mean-value k-point, away from Γ, VASP relaxed nine defect structures with PBEsol, and then, with r²SCAN+rVV10, the best at each charge that the defect held. A relaxation stops, often at its first step in the second functional, once it is predicted to gain under 4 meV more in the first or 8 meV in the second, and that gain is counted. One that runs out of steps may have up to 50 meV left. The size correction (after Kumagai and Oba) uses a static permittivity of 7.5 to 13.7 by axis.", "Where La has a partly filled d or f shell, its levels are less sure, since r²SCAN misplaces such a shell. Much of the conduction-band bottom lies on La, whose 4f levels r²SCAN+rVV10 misplaces, so the defect's levels are less sure than usual.", "The remaining notes are on the crystal's structure and ground state.", "The gap in r²SCAN+rVV10 is typically 20 to 30% too narrow, by our tests.", "With spin–orbit coupling a gap in r²SCAN+rVV10 is usually too narrow, so it needn't be nearer the real one than the gap without."], "caution": "Some of these results are doubtful; see the notes after them.", "structure": {"cell": {"a": 4.686, "c": 24.219}, "sites": [["K", "3a", 0, 0, 0], ["La", "3b", 0, 0, 0.5], ["Te", "6c", 0, 0, 0.2402]], "relaxed_in": "r²SCAN+rVV10", "starting_structure": "a measured one from the Crystallography Open Database"}, "values": {"host_band_gap_eV": 2.2, "stable_charges": [3, 2, 1, 0], "further_charges_may_be_stable": true, "transition_levels": [{"charges": "+3/+2", "above_valence_band_eV": 1.05, "below_conduction_band_eV": 1.15}, {"charges": "+2/+1", "above_valence_band_eV": 1.67, "below_conduction_band_eV": 0.53}, {"charges": "+1/0", "above_valence_band_eV": null, "below_conduction_band_eV": null}], "formation_energy_with_fermi_level_at_valence_band_top_eV": {"+3": -1.69, "+2": -0.64, "+1": 1.04, "0": null}, "formation_energy_with_fermi_level_in_mid_gap_eV": 1.57, "growth_for_these_energies": {"favours_the_defect": "most", "chemical_potentials_from_elements_at_0_K_eV": {"La": -0.71}, "in_equilibrium_with": ["solid K₂Te from the Materials Project", "solid LaTe from the Materials Project"]}, "opposite_growth": {"chemical_potentials_from_elements_at_0_K_eV": {"La": -4.78}, "in_equilibrium_with": ["solid K₂Te₃ from the Materials Project", "solid KLa₃Te₈ (structure by analogy)"], "adds_to_formation_energy_eV": 4.07}, "unpaired_electrons": {"+3": 0, "+2": 1, "+1": 2}, "capture_of_a_carrier": {"charge_before": 3, "captures": "electron", "zero_phonon_line_eV": 1.15, "relaxation_energy_eV": 0.28, "mean_phonon_energy_meV": 15, "huang_rhys_factor": 18.8, "classical_barrier_to_nonradiative_capture_eV": 0.67, "emission_peak_if_radiative_eV": 0.87, "emission_width_at_300_K_eV": 0.29}}, "ground_state": {"method": "r²SCAN+rVV10", "program": "our DFT code", "energy_above_hull_meV_per_atom": 0, "magnetic_order": "none"}, "notes_on_the_results": {"notes": ["Aligned by the mean electrostatic potential, HSE06's valence-band top lies 0.18 eV below r²SCAN+rVV10's, and its conduction-band bottom 0.11 eV above r²SCAN+rVV10's, whose gap is 1.91 eV with the supercell's settings. These values leave out spin–orbit coupling, which narrows the ground state's gap by 0.25 eV. Unless it is said below, a deep level stays put while those edges move, so its depth changes by that edge's shift.", "The level (+1/0) isn't given: a further electron may well be held like the one before it, but this method can't show how deeply. It isn't known whether the defect can turn negative. At a charge of +1 the electron has a wide orbital made of the band's own states, so that electron's energy is counted from the conduction-band bottom, and moves with it from r²SCAN to HSE06.", "At a charge of +3, it has 4 Te at 3.03 Å and 3 K at 3.41 to 3.44 Å. At a charge of +2, with one unpaired electron and 79% of the atoms' spin on two La, it has 4 Te at 3.04 to 3.10 Å, 3 K at 3.41 to 3.44 Å and 1 La at 3.55 Å. At a charge of +1, with two unpaired electrons and 63% of the atoms' spin on two La, it has 4 Te at 3.05 to 3.13 Å, 3 K at 3.35 to 3.42 Å and 1 La at 3.46 Å.", "From its element at 0 K, whatever else that would form, it costs 0.71 eV less.", "At a charge of +3 the defect can capture an electron from the conduction-band bottom, which frees 1.15 eV. The atoms then move, by 2.5 amu^½ Å in mass-weighted distance, and give 0.28 eV to phonons, so the emission peaks at 0.87 eV. Of that relaxation, 0.15 eV is the correction for the cell's size, mostly for the ions' polarisation beyond it. The motion and its forces are only those within the cell. By the forces that set off that motion, the phonons' mean energy is 15 meV, and so the Huang–Rhys factor is 19. That makes the band 0.15 eV wide at half its height in the cold, and 0.29 eV at 300 K. The two states' parabolas cross 0.67 eV up, which is the classical barrier to capture without light. Any error in HSE06's gap passes into these energies. Stiff modes rule the phonons' mean energy, so the Huang–Rhys factor is a lower bound. In our tests in GaN, this method's emission peaks were 0.15 to 0.9 eV too low.", "These numbers aren't settled, and are only for information. With the Fermi level at the valence-band top, the formation energy came out at 3.18 eV or less at a charge of 0. A bound isn't a run's energy, but that of the next charge with a weakly bound carrier added.", "With the Fermi level less than 0.56 eV above the valence-band top its energy is below zero, so it would form until it had pushed the Fermi level back.", "The size correction reaches 2.1 eV, so the energy at a charge of +3 is less sure. Each charge's spin was chosen at a k-point that splits degenerate levels, and in PBEsol unless another came close there, so a higher one may be the true one. Only its likeliest places were calculated, so a lower one may have been missed. Only the nearest neighbours are listed, so longer bonds may be left out."], "on_the_method": {"known_error": "This sort of defect wasn't checked systematically, but donors' levels deeper than 0.1 eV were 0.4 eV from measured ones on average, and anion vacancies' 0.6 eV; formation energies were 0.5 eV off for Schottky and Frenkel pairs, nearly all in halides, and a like calculation of neutral oxygen vacancies was 0.8 eV off."}}, "run_times": {"this_property": ["Our DFT code, r²SCAN single point, 2 runs (4 atoms): 5 s (64 k-points) and 7 s (256 k-points) on 4 vCPUs (AMD EPYC).", "Our DFT code, r²SCAN single point with band energies, 2 runs (4 atoms, 64 k-points): 5 s (bands at 13 k-points) and 7 s (bands at 48 k-points) on 4 vCPUs (AMD EPYC).", "Our DFT code, HSE06 single point with band energies (4 atoms, 64 k-points, bands at 1 k-point): 24 s on 16 vCPUs (AMD EPYC).", "Our DFT code, r²SCAN single point with band energies (4 atoms, 108 k-points, bands at 4 k-points): 6 s on 4 vCPUs (AMD EPYC).", "Our DFT code, r²SCAN DFPT Γ-point phonons, permittivity and Born charges with their ground state (4 atoms, 108 k-points, further k-points of its own for the field's response): 29 s on 4 vCPUs (AMD EPYC).", "pydefect, finite-size charge corrections, 14 runs: 2 to 3 s each on 4 vCPUs (AMD EPYC), summing to 37 s.", "Its runs, timed or not, include those on the perfect crystal, and any on an element, but not those behind its hull of competing phases."]}}